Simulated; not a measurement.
{"series": "Pd on Si's site in different crystals, at a charge of 0, as a scatterer of heat", "what_changes": "the host, in order of its own conductivity", "about": "These values are gathered from the members' own records, and the series may have further members that aren't given here. A pair of members is compared in the methods that have both. The methods disagree on it if two put it in opposite orders, each by more than any stated margin, and it's otherwise too close to tell if one is within that margin. Signs are counted likewise. A percentage is null where the mean size is within the margin. Agreement between methods doesn't show that they're right.", "quantities": [{"quantity": "the thermal resistivity that 1e20 defects per cm³ add at 300 K, in m K/kW", "methods_and_checks": ["Each value is from VASP's force constants in that method, our T-matrix for one defect, and phono3py's Boltzmann equation, with our own sum over the three lowest branches. HSE06 and PBEsol take part of their force constants from r²SCAN, so the three aren't independent. Scattering by free carriers is left out, and for dopants that give them the measured added resistivity is typically four times r²SCAN's. For other impurities r²SCAN's is typically off by a factor of 1.6, either way. Both missed our pass mark of 1.5. Defects nearly always lower the conductivity, so the tally of signs says little here."], "members": [{"member": "ordered SiGe", "note": "It's rough in r²SCAN, for a reason that its own record gives.", "r²SCAN": 46.6}, {"member": "Si", "note": "It's rough in r²SCAN, for a reason that its own record gives.", "r²SCAN": 26.0}]}, {"quantity": "the fall in the conductivity, as a mean over directions, at 300 K with 1e20 defects per cm³, in per cent", "methods_and_checks": ["Each value is from VASP's force constants in that method, our T-matrix for one defect, and phono3py's Boltzmann equation, with our own sum over the three lowest branches. HSE06 and PBEsol take part of their force constants from r²SCAN, so the three aren't independent. Scattering by free carriers is left out, and for dopants that give them the measured added resistivity is typically four times r²SCAN's. For other impurities r²SCAN's is typically off by a factor of 1.6, either way. Both missed our pass mark of 1.5. Defects nearly always lower the conductivity, so the tally of signs says little here."], "members": [{"member": "ordered SiGe", "note": "It's rough in r²SCAN, for a reason that its own record gives.", "r²SCAN": 85.6}, {"member": "Si", "note": "It's rough in r²SCAN, for a reason that its own record gives.", "r²SCAN": 80.5}]}, {"quantity": "the guest's mean stiffness against being moved alone, as a change in per cent from that of the atom that it replaces", "methods_and_checks": ["Each value is from VASP's force constants in that method, our T-matrix for one defect, and phono3py's Boltzmann equation, with our own sum over the three lowest branches. HSE06 and PBEsol take part of their force constants from r²SCAN, so the three aren't independent. Scattering by free carriers is left out, and for dopants that give them the measured added resistivity is typically four times r²SCAN's. For other impurities r²SCAN's is typically off by a factor of 1.6, either way. Both missed our pass mark of 1.5."], "members": [{"member": "ordered SiGe", "note": "It's rough in r²SCAN, for a reason that its own record gives.", "r²SCAN": -18.0}, {"member": "Si", "note": "It's rough in r²SCAN, for a reason that its own record gives.", "r²SCAN": -16.0}]}]}